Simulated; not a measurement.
{"formula": "Zr3Au2Al4", "space_group": "C2/m", "property": "orbital make-up of the electronic states", "method": {"name": "r²SCAN, with Löwdin's projections of the states", "program": "our DFT code", "known_error": "In our tests on 61 crystals, our DFT code and VASP agreed within 0.05 eV on a centre and 1 point on a share nine times in ten, but another choice of orbitals often changes a share by 10 to 60% of itself, and typically moves a centre by 0.1 eV, or by 0.3 for an early metal's d and 0.7 for a metal's p."}, "notes": ["Our DFT code projects the states on free atoms' orbitals, made orthogonal by Löwdin's method, and our own script averages over energy, so counts and shares are approximate.", "A shell's centre is the mean energy of the middle 80% of its filled states, over all its element's atoms, and its marks are the means around their 10% and 90% points. Its count includes its share of the bonds, so a formally empty shell has one too.", "Energies are from the Fermi level, and states are counted down to −12 eV, or −17 for Zr 4d and Al 3p. A shell may have gaps between its marks, so its centre is a mean and needn't be a level. Weight in a distant band can pull a mark far out, and the centre too.", "Densities of states are of both spins, and are converged to about 5%, except beside narrow peaks and in dips. Those at the Fermi level are averaged over about 0.1 eV, so beside a steep edge they take in its tail.", "The rest of the states lies in shells that aren't named, such as most elements' outer s, or in no orbital, as between the atoms. Most metals' empty p shells aren't projected on, so their neighbours' counts and shares take in part of that weight.", "These states are calculated without spin–orbit coupling, which would split Au 5d."], "values": {"filled_shells": {"Zr 4d": {"electrons_per_atom": 3.2, "centre_eV": -2.04, "lower_mark_eV": -6.0, "upper_mark_eV": -0.3}, "Au 5d": {"electrons_per_atom": 9.5, "centre_eV": -5.57, "lower_mark_eV": -6.5, "upper_mark_eV": -4.1}, "Al 3p": {"electrons_per_atom": 2.4, "centre_eV": -3.1, "lower_mark_eV": -6.8, "upper_mark_eV": -0.8}}, "states_at_the_fermi_level_per_eV_per_atom": 0.45, "mean_states_per_eV_per_atom_in_ranges_from_the_fermi_level": {"−1.5 to 0 eV": 0.61, "−0.3 to 0 eV": 0.47, "0 to 0.3 eV": 0.44, "0 to 1.5 eV": 0.49}, "shares_at_the_fermi_level_percent": {"Zr 4d": 69, "Al 3p": 17, "Au 5d": 6, "the rest": 7}, "states_at_the_fermi_level_per_eV_per_atom_of_its_element": {"Zr 4d": 0.95, "Au 5d": 0.12, "Al 3p": 0.18}}, "structure": {"cell": {"a": 10.016, "b": 4.429, "c": 8.336, "beta": 116.99}, "sites": [["Zr", "2a", 0, 0, 0], ["Zr", "4i", 0.3465, 0, 0.322], ["Au", "4i", 0.3691, 0, 0.7064], ["Al", "4i", 0.0736, 0, 0.4031], ["Al", "4i", 0.2745, 0, 0.9394]], "relaxed_in": "r²SCAN", "starting_structure": "a calculated one from the Alexandria database"}, "ground_state": {"method": "r²SCAN", "program": "our DFT code", "energy_above_hull_meV_per_atom": 50, "magnetic_order": "none"}, "notes_on_the_results": {"notes": ["Within 1.5 eV of the Fermi level the density of states, per eV and atom and averaged over about 0.1 eV, is highest (0.85) at +1.45 eV. Within 1.5 eV of the Fermi level it is lowest (0.25) at +0.60 eV."]}, "run_times": {"this_property": ["Our DFT code, r²SCAN single point with density of states (9 atoms, 9×9×9 k-mesh, 17×17×17 k-mesh for the density of states): 60 s on 16 vCPUs (AMD EPYC)."]}}